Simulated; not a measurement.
{"formula": "Sr2YTaO6", "space_group": "P2_1/c", "property": "point defect", "of": {"defect": "O vacancy", "site": ["O", "4e", 0.1848, 0.0237, 0.2655]}, "method": {"name": "HSE06 supercell at one k-point, with the atoms held where r²SCAN left them after a search in PBEsol, and corrected for its size", "program": "VASP 6.6.1, with our DFT code for the band gap and the permittivities, and pydefect 0.10.1 for the correction", "known_error": "Seven anion vacancies' levels were 0.5 eV from measured ones on average."}, "notes": ["Charges from +2 to 0 were calculated, in a supercell of 80 atoms whose images lie 11.6 Å apart. There, at one mean-value k-point, away from Γ, VASP relaxed nine defect structures with PBEsol, and then, with r²SCAN, the best at each charge that the defect held. A relaxation stops, often at its first step in the second functional, once it is predicted to gain under 4 meV more in the first or 8 meV in the second, and that gain is counted. One that runs out of steps may have up to 50 meV left. The size correction (after Kumagai and Oba) uses a static permittivity of 24 to 29 by axis. Of three sites it is on the one that is lowest at a charge of +2, by 0.03 and 0.10 eV in PBEsol. Its other charges were started only there, and on another site its levels may differ.", "In such a compound of Ta, HSE06's gap may be too wide as well as too narrow, and the levels' depths err with it.", "The remaining notes are on the crystal's structure and ground state.", "In a wide-gap oxide of Ti, V, Nb, Ta, Mo or W, the gap in r²SCAN is typically 0 to 15% below the measured edge of absorption, by our tests."], "caution": "Some of these results are doubtful; see the notes after them.", "structure": {"cell": {"a": 5.808, "b": 5.883, "c": 10.069, "beta": 125.03}, "sites": [["Sr", "4e", 0.258, 0.0362, 0.7497], ["Y", "2a", 0, 0, 0], ["Ta", "2d", 0.5, 0, 0.5], ["O", "4e", 0.1848, 0.0237, 0.2655], ["O", "4e", 0.2678, 0.6973, 0.041], ["O", "4e", 0.3502, 0.226, 0.0447]], "relaxed_in": "r²SCAN", "starting_structure": "a measured one from the Crystallography Open Database"}, "values": {"host_band_gap_eV": 5.47, "stable_charges": [2, 1, 0], "further_charges_may_be_stable": true, "transition_levels": [{"charges": "+2/+1", "above_valence_band_eV": 3.54, "below_conduction_band_eV": 1.93}, {"charges": "+1/0", "above_valence_band_eV": 4.42, "below_conduction_band_eV": 1.05}]}, "ground_state": {"method": "r²SCAN", "program": "our DFT code", "energy_above_hull_meV_per_atom": 0, "magnetic_order": "none"}, "notes_on_the_results": {"notes": ["VASP then ran HSE06 on three of the defect's structures and on the perfect cell, with the atoms held. Those are the states that were stable in r²SCAN or might become so, and the hybrid hasn't tested any other charge. The valence-band top is the perfect cell's highest level, moved by r²SCAN's step from its k-point to the true top, and the gap of 5.5 eV is HSE06's by our DFT code. These values leave out spin–orbit coupling, which narrows the ground state's gap by 0.05 eV.", "As the Fermi level rises through the gap, the defect's charge goes from +2 to +1, then 0. (+2/+1) lies 3.54 eV above the valence-band top and 1.93 eV below the conduction-band bottom. (+1/0) lies 4.42 eV above the valence-band top and 1.05 eV below the conduction-band bottom. No negative state was found to be stable in the gap.", "Counting from the valence-band top, the study from r²SCAN's energies, in the same gap, has (+2/+1) at 3.50 eV; (+1/0) at 4.45 eV.", "At a charge of +2, its nearest Ta (at first 2.00 Å away) moves about 0.25 Å outwards, and its nearest Y (at first 2.24 Å away) moves about 0.2 Å outwards. At a charge of +1, with one unpaired electron and 51% of the atoms' spin on one Y and one Ta, its nearest Ta (at first 2.00 Å away) moves about 0.1 Å outwards, and its nearest Y (at first 2.24 Å away) moves about 0.05 Å outwards. At a charge of 0, its nearest Ta (at first 2.00 Å away) moves by under 0.05 Å on average, and its nearest Y (at first 2.24 Å away) moves by under 0.05 Å on average.", "No run was made at a negative charge, since the search stops where PBEsol shows no level of the defect's own for more electrons, so such a state isn't ruled out."]}, "run_times": {"this_property": ["Our DFT code, r²SCAN single point (20 atoms, 36 k-points): 21 s on 4 vCPUs (Intel Xeon).", "Our DFT code, HSE06 single point with band energies (20 atoms, 24 k-points, bands at 4 k-points): 85 s on 16 vCPUs (AMD EPYC).", "Our DFT code, r²SCAN single point with band energies (20 atoms, 64 k-points, bands at 4 k-points): 37 s on 4 vCPUs (Intel Xeon).", "Our DFT code, r²SCAN DFPT Γ-point phonons, permittivity and Born charges with their ground state (20 atoms, 36 k-points, further k-points of its own for the field's response): 33 s on 16 vCPUs (AMD EPYC).", "pydefect, finite-size charge corrections, 10 runs: 2 to 3 s each on 4 vCPUs, summing to 22 s.", "Its runs, timed or not, include those on the perfect crystal, and the semilocal search for the defect's structures."]}}